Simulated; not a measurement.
{"formula": "La4Bi3", "space_group": "I-43d", "property": "surface energy and work function", "of": {"face": "(1 1 0)", "termination": "half a plane of La, with Bi at 0.87 Å beneath it as cut"}, "method": {"name": "r²SCAN+rVV10 on a slab", "program": "dft", "known_error": "In our r²SCAN tests on four faces of Fe and Ni, work functions were 0.25 to 1.0 eV too low, and Fe's mean surface energy matched measurement; other magnets' are untested."}, "notes": ["Those differ slightly, which adds to the error of any difference between the runs, and can by itself fail a check.", "The slab was started in the crystal's magnetic order, and no other was tried at the face.", "The surface stress is rough: in our test on one face of a metal, it went from 0.8 to 1.9 N/m with the mesh and the thickness.", "The cut leaves half of one plane on each side, and a face that ends in a whole plane can have very different values.", "The cut breaks 17.5 La–Bi (3.28 to 3.55 Å) and 2.9 La–La (3.80 Å) bonds per nm², for the two new faces together.", "The slab is bare and stoichiometric. A learned potential (PET-OMat) chose its cut and starting positions, from which r²SCAN+rVV10 relaxed it. A reconstruction may have been missed, and no other thickness was tried.", "The values leave out spin–orbit coupling."], "caution": "Some of these results are doubtful; see the notes after them.", "structure": {"cell": {"a": 9.86}, "sites": [["La", "16c", 0.0707, 0.0707, 0.0707], ["Bi", "12a", 0.375, 0, 0.25]], "relaxed_in": "r²SCAN+rVV10", "starting_structure": "a calculated one from the Materials Project", "slab": {"atoms": 28, "thickness_A": 13.9, "surface_cell": {"a": 8.54, "b": 8.54, "gamma": 109.5}}}, "values": {"surface_energy_J_per_m2": 1.05, "work_function_eV": 2.73, "tensile_surface_stress_averaged_over_directions_N_per_m": 0.4, "outer_atoms_move_out_from_slab_middle_A": {"La": -0.34}}, "ground_state": {"method": "r²SCAN+rVV10", "program": "dft", "energy_above_hull_meV_per_atom": 16, "magnetic_order": "ferromagnetic"}, "notes_on_the_results": {"notes": ["Another cut of this face gives 0.95 J/m², as the mean of its two sides.", "Another cut of this face, which the learned potential puts about as low or lower, wasn't calculated to the end or failed a check.", "The remaining notes are on the crystal's structure and ground state.", "DFT often gives a metal weak moments that the real one lacks, so this one's may not be real."]}, "run_times": {"this_property": ["The learned potential PET-OMat, first guess at the structure, which DFT may not use (14 atoms): 7 s on 4 vCPUs (Intel Xeon).", "The learned potential PET-OMat, screening and relaxations of candidate slabs, 3 runs (at most 96 atoms): from 64 s (1 face) to 1.7 min (8 faces) on 16 vCPUs, summing to 4.2 min.", "r²SCAN+rVV10 relaxation in a fixed cell, 4 runs (spin-polarised, cell with vacuum): from 5.2 min (28 atoms, 25 k-points, 6 steps) to 12 min (42 atoms, 15 k-points, 5 steps) on 16 vCPUs (AMD EPYC), summing to 33 min.", "r²SCAN+rVV10 relaxation in a fixed cell (56 atoms, 15 k-points, spin-polarised, cell with vacuum, 5 steps): 23 min on 32 vCPUs (AMD EPYC).", "r²SCAN+rVV10 relaxation in a fixed cell (42 atoms, 16 k-points, spin-polarised, cell with vacuum, 7 steps): 16 s on one H100 GPU.", "r²SCAN+rVV10 single point, 4 runs (spin-polarised): from 8.9 min (14 atoms, 476 k-points) to 72 min (28 atoms, 49 k-points, cell with vacuum) on 16 vCPUs (AMD EPYC), summing to 3.1 h.", "r²SCAN+rVV10 single point (28 atoms, 238 k-points, spin-polarised): 26 min on 32 vCPUs (AMD EPYC).", "r²SCAN+rVV10 single point, 5 runs (spin-polarised): from 10 s (14 atoms, 504 k-points) to 41 s (84 atoms, 18 k-points, cell with vacuum) on one H100 GPU, summing to 99 s.", "r²SCAN+rVV10 single point, 2 runs (spin-polarised, cell with vacuum): 6.4 min (42 atoms, 36 k-points) and 19 min (84 atoms, 14 k-points) on 32 vCPUs (AMD EPYC).", "r²SCAN+rVV10 single point (14 atoms, 490 k-points, spin-polarised): 6.8 min on 16 vCPUs (AMD EPYC).", "r²SCAN+rVV10 relaxation in a fixed cell, 2 runs (84 atoms, spin-polarised, cell with vacuum, 4 steps): 5.0 h (8 k-points) and 8.1 h (10 k-points) on 32 vCPUs.", "r²SCAN+rVV10 single point (28 atoms, 238 k-points, spin-polarised): 5.0 min on 32 vCPUs (AMD EPYC).", "r²SCAN+rVV10 single point, with its SCF unconverged (56 atoms, 28 k-points, spin-polarised, cell with vacuum): 4.0 h on 32 vCPUs (AMD EPYC).", "r²SCAN+rVV10 single point, out of memory (56 atoms, 28 k-points, spin-polarised, cell with vacuum): 7 s on 32 vCPUs (AMD EPYC).", "r²SCAN+rVV10 single point, unfinished (56 atoms, 28 k-points, spin-polarised, cell with vacuum): 5.0 h on 32 vCPUs (AMD EPYC).", "Together these used 809 vCPU-hours and 1.9 min of an H100.", "These runs were for 8 cuts of its faces together."]}}